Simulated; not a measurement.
{"formula": "GeV2O4F2", "space_group": "Pnma", "property": "dielectric response", "method": {"name": "r²SCAN+U (U = 1 eV on V) finite displacements for the vibrations and the Born charges, by forces and Berry phases, and HSE06 perturbation theory for the electronic permittivity, at 0 K, in its magnetic order", "program": "dft", "known_error": "In our tests of this method on magnetic insulators in which HSE06 gave a value, most of them with a U, the electronic permittivity was typically 5% from the measured one (12 crystals, whose mean errors reached 10%), and the static one typically 7% (15, many measured at room temperature, whose mean errors reached 21%)."}, "notes": ["Perturbation theory here doesn't take r²SCAN with spin, so the electronic permittivity is HSE06's, on the same structure.", "The indices and the reflectance, at normal incidence, hold well below the gap and above the vibrations, and the polarisability is by Clausius and Mossotti's relation. A single permittivity is a mean over directions, and the single index and the reflectance follow from the mean electronic permittivity. The principal indices are listed lowest first, and the birefringence is their spread.", "Tensors have x along a and y in the plane of a and b, and a Born tensor is that of the atom at its site's listed position, with a row for each direction of the field. An element's sites are numbered in the structure's order.", "The listed frequencies are harmonic, at Γ and transverse, with each degenerate set given once. Stability away from Γ wasn't calculated.", "The remaining notes are on the crystal's structure and ground state.", "In our tests on oxides, the gap in r²SCAN with a U missed measured ones by 0.5 eV on average, and was about as often too wide as too narrow.", "r²SCAN+U can choose the wrong magnetic order, or give one to a crystal that really has none."], "caution": "Some of these results are doubtful; see the notes after them.", "values": {"static_permittivity": 8.28, "electronic_permittivity": 3.5, "ionic_permittivity": 4.77, "refractive_index": 1.87, "principal_refractive_indices": [1.85, 1.876, 1.887], "birefringence": 0.037, "reflectance_below_the_gap": 0.092, "electronic_polarisability_Å3_per_formula_unit": 11.2, "static_permittivity_tensor": [[8.45, 0, 0], [0, 7.17, 0], [0, 0, 9.2]], "electronic_permittivity_tensor": [[3.52, 0, 0], [0, 3.56, 0], [0, 0, 3.42]], "born_charges_e": [{"site": "Ge", "mean": 3.76, "tensor": [[3.81, 0, 0.14], [0, 3.3, 0], [-0.09, 0, 4.17]]}, {"site": "V", "mean": 3.56, "tensor": [[3.67, 0.01, -0.32], [-0.28, 3.61, -0.07], [-0.06, -0.62, 3.39]]}, {"site": "O1", "mean": -1.96, "tensor": [[-2.86, 0, 0.6], [0, -1.83, 0], [0.57, 0, -1.2]]}, {"site": "O2", "mean": -2.18, "tensor": [[-1.74, 0, 0.89], [0, -2.24, 0], [1.02, 0, -2.56]]}, {"site": "O3", "mean": -2.02, "tensor": [[-1.82, 0.22, 0.57], [0.1, -2.14, 0.63], [0.55, 0.59, -2.09]]}, {"site": "F", "mean": -1.35, "tensor": [[-1.45, 0.52, 0.76], [0.59, -1.09, -0.53], [0.7, -0.45, -1.5]]}], "infrared_active_frequencies_cm-1": [123, 128, 137, 175, 179, 202, 216, 229, 229, 244, 272, 286, 286, 294, 312, 318, 330, 360, 365, 368, 391, 394, 420, 425, 434, 475, 497, 497, 522, 580, 598, 599, 693, 702, 703, 757, 791, 807, 811], "permittivity_that_each_adds": [0.0, 0.21, 0.0, 0.09, 0.0, 0.01, 0.07, 0.02, 0.2, 0.16, 0.09, 0.02, 0.36, 0.12, 0.05, 0.07, 0.22, 0.1, 0.08, 0.0, 0.0, 0.16, 0.06, 0.04, 0.03, 0.37, 0.21, 0.69, 0.47, 0.01, 0.11, 0.0, 0.32, 0.17, 0.12, 0.13, 0.0, 0.0, 0.0], "other_optical_frequencies_cm-1": [102, 123, 124, 128, 136, 144, 148, 156, 161, 170, 171, 177, 188, 200, 203, 209, 214, 221, 226, 231, 245, 251, 261, 270, 270, 278, 285, 318, 337, 343, 357, 359, 361, 363, 372, 376, 378, 380, 387, 425, 428, 429, 431, 452, 461, 471, 482, 484, 491, 493, 507, 509, 513, 564, 581, 592, 609, 704, 708, 715, 741, 765, 775, 807, 815, 829], "highest_polar_longitudinal_frequency_cm-1": 854}, "structure": {"cell": {"a": 9.4, "b": 8.972, "c": 4.9}, "sites": [["Ge", "4c", 0.058, 0.25, 0.102], ["V", "8d", 0.1302, 0.5849, 0.4106], ["O", "4c", 0.2418, 0.25, 0.0528], ["O", "4c", 0.4662, 0.25, 0.7136], ["O", "8d", 0.0048, 0.0909, 0.2871], ["F", "8d", 0.2523, 0.5633, 0.0891]], "relaxed_in": "r²SCAN+U (U = 1 eV on V)", "starting_structure": "a measured one from the Crystallography Open Database"}, "ground_state": {"method": "r²SCAN+U", "program": "dft", "energy_above_hull_meV_per_atom": 0, "magnetic_order": "antiferromagnetic"}, "notes_on_the_results": {"notes": ["Of the 4.77 that the ions add to the mean permittivity, 0.69 comes from the vibration at 497 cm⁻¹ (kinetic energy 47% O, 34% F and 19% V) and 0.47 from that at 522 cm⁻¹ (77% O and 17% V). The lowest vibration that adds 0.1 or more is at 128 cm⁻¹ (80% F and 14% O), and adds 0.21. The polar vibrations' mean frequency, weighted by what each adds and taken over inverse squares, is 318 cm⁻¹.", "The lowest optical vibration's kinetic energy is 69% F and 16% V, and the highest one's 81% O.", "Where the gap without exact exchange is narrow or closed, as it is here, HSE06's electronic permittivity can be far off.", "The structure's symmetry forbids piezoelectricity.", "For comparison, the crystal was relaxed again and calculated wholly in PBEsol, with a U of 2.4 eV on V. Its volume there is 0.1% smaller. That gives a mean electronic permittivity of 4.25 and a static one of 9.16, with the lowest vibration at 96 cm⁻¹. That relaxation, and any run in PBEsol with phonons or Berry phases, count in this record's times, but not in its values."]}, "run_times": {"this_property": ["r²SCAN+U finite-difference Γ-point phonons with their ground state (36 atoms, 60 k-points, spin-polarised): 2.1 h on 16 vCPUs (AMD EPYC).", "r²SCAN+U single point with Berry-phase polarisation, 31 runs (36 atoms, 160 k-points, spin-polarised): 6.7 to 14 min each on 16 vCPUs (AMD EPYC), summing to 6.1 h.", "HSE06 single point (36 atoms, 24 k-points, spin-polarised): 36 min on 16 vCPUs (AMD EPYC).", "HSE06 DFPT permittivity and Born charges with their ground state (36 atoms, 24 k-points, spin-polarised): 83 min on 32 vCPUs (AMD EPYC).", "PBEsol+U single point, 2 runs (36 atoms, 24 k-points, spin-polarised): 39 to 61 s each on 4 vCPUs (AMD EPYC).", "PBEsol+U single point (36 atoms, 90 k-points, spin-polarised): 71 s on 16 vCPUs (AMD EPYC).", "PBEsol+U search for the lowest filling of the orbitals (36 atoms, 12 k-points, spin-polarised, light settings): 2.9 min on 4 vCPUs (AMD EPYC).", "PBEsol+U relaxation (36 atoms, 24 k-points, spin-polarised, 6 steps): 39 s on 16 vCPUs (AMD EPYC).", "PBEsol+U single point with band energies, 2 runs (36 atoms, 90 k-points, spin-polarised): 41 s (bands at 4 k-points) and 84 s (bands at 54 k-points) on 16 vCPUs (AMD EPYC).", "PBEsol+U DFPT Γ-point phonons, permittivity and Born charges with their ground state (36 atoms, 54 k-points, 96-point k-mesh for the field's response in a reduced basis, spin-polarised): 96 min on 32 vCPUs (AMD EPYC).", "Together these used 237 vCPU-hours."]}}